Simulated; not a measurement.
{"formula": "HfNbAg", "space_group": "P4/nmm", "property": "optical response and colour of a metal", "method": {"name": "r²SCAN", "program": "dft", "known_error": "In our tests on 21 metals, its reflectance near 633 nm missed the measured one by 4 percentage points in the median, but by 19 to 28 in copper, TiN and AuAl₂, and in an earlier test by 38 in VN."}, "notes": ["The spectrum is that of independent particles, without local fields or spin–orbit coupling. The free electrons' damping isn't calculated, but taken as 0.1 eV. The transitions between bands are smeared by 0.1 eV, and their lifetimes, which would smooth peaks and dips, are left out.", "A reflectance is a flat surface's at normal incidence, and the colour is that of its mirror reflection in daylight. They and ε are means over polarisations. The film is free-standing and has that mean ε, and the sunlight is AM1.5G. The sphere is far smaller than the wavelength, and a value for a range is a mean over photon energy. The dip is the lowest clear local minimum from 390 to 750 nm, and its place is only rough.", "r²SCAN puts the filled d bands of Ag too high, so any transitions from them begin too low, in a true metal by some tenths of an eV.", "The lowest plasmon is taken as the first energy at which ε₁ rises through zero with an ε₂ under 2, or under 5 if that zero is sharp. The strongest peak of energy loss can lie far higher. Over 8 eV ε₁ often grazes zero, so the plasmon can be many eV wide, and another zero could have counted. Its energy hasn't been tested against measurement."], "values": {"unscreened_plasma_energy_of_free_electrons_eV": 4.9, "least_unscreened_plasma_energy_over_polarisations_eV": 3.71, "polarisation_of_plasmon_and_onset": "across c", "lowest_plasmon_eV": 11.45, "interband_onset_eV": null, "reflectance_percent": {"450 nm": 56, "550 nm": 57, "633 nm": 53, "650 nm": 53}, "permittivity_at_633_nm": {"ε1": 6.2, "ε2": 23}, "dip_in_reflectance": {"wavelength_nm": 410, "reflectance_percent": 50}, "interband_ε2": {"0.5 eV": 34, "0.75 eV": 30, "1 eV": 26, "1.25 eV": 21, "1.5 eV": 20, "2 eV": 23, "3 eV": 16, "5 eV": 9.6}, "colour_CIELAB": {"L*": 80, "a*": -4, "b*": 0, "C*": 4}, "sunlight_absorbed_by_an_opaque_piece_percent": 42, "daylight_through_a_10_nm_film_percent": 17, "width_of_hyperbolic_range_eV": 0.0, "absorption_of_a_small_sphere_in_water_um2_per_um3": {"400 to 700 nm": 12, "700 to 1350 nm": 5.5}, "mean_interband_ε2_from_800_to_2500_nm": 26}, "structure": {"origin_choice": 2, "cell": {"a": 3.409, "c": 9.728}, "sites": [["Hf", "2c", 0.25, 0.25, 0.2459], ["Nb", "2c", 0.25, 0.25, 0.5772], ["Ag", "2c", 0.25, 0.25, 0.9227]], "relaxed_in": "r²SCAN", "starting_structure": "a calculated one from the Alexandria database"}, "ground_state": {"method": "r²SCAN", "program": "dft", "energy_above_hull_meV_per_atom": 0, "magnetic_order": "none"}, "notes_on_the_results": {"notes": ["The free electrons' plasma energy is 4.90 eV (5.4 across c and 3.7 along c). The plasmon is given for light polarised across c, where the crystal conducts best. That polarisation's ε₁ first rises through zero at 1.22 eV, but with an ε₂ of 23 that is too damped to count as a plasmon. The lowest zero that is sharp, or has little loss, is the plasmon at 11.45 eV.", "Up to 8 eV, the mean ε₂ of the transitions between bands has a local peak of 27 at 2.2 eV. For light polarised across c, the ε₂ of the transitions between bands is already over 1 at 0.3 eV, the lowest energy that is looked at, so no onset is given. A clear window, in which it stays under 1 just above the plasmon, is looked for only where the plasmon lies under 5 eV.", "The absorption of a small sphere of it in water has no strong, clear peak between 0.5 and 5 eV, but rises to 53 μm² per μm³ by 5 eV. The sphere's plasmon needs ε₁ near −3.5 and a small ε₂.", "From 0.56 eV to 0.93 eV, ε₁ is negative for one polarisation and positive for another, and that is the widest of several such stretches. But to count as hyperbolic it has to be larger in size than ε₂ in both, and no such range is 0.05 eV wide. Within that stretch it comes nearest at 0.75 eV, where ε is −35 + 32i across c and 14 + 44i along c."]}, "run_times": {"this_property": ["r²SCAN single point with independent-particle optics (6 atoms, 486 k-points, 54 empty bands): 13 min on 4 vCPUs (AMD EPYC)."]}}